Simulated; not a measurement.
{"series": "Exchange of I in MI2 with NH3, in the gas", "what_changes": "the central atom, M", "about": "These values are gathered from the members' own records, and the series may have further members that aren't given here. A pair of members is compared in the methods that have both. The methods disagree on it if two put it in opposite orders, each by more than any stated margin, and it's otherwise too close to tell if one is within that margin. Signs are counted likewise. A percentage is null where the mean size is within the margin. Agreement between methods doesn't show that they're right.", "quantities": [{"quantity": "the reaction's enthalpy at 298 K, in kJ/mol", "methods_and_checks": ["Single points, in Gaussian bases, on PBE0-D3(BJ) structures, with shared vibrational and spin–orbit terms. CCSD(T) is in a triple-zeta basis, with MP2's correction to quadruple zeta. A member may never have been made. The check that follows covers only the members that are marked as within it. On 30 measured exchange enthalpies (nearly all the mean, per ligand, of replacing all of a centre's halides, methyls or hydrides with HF or water), ωB97M-V is off by a mean of 5 kJ/mol (11%), and passes the marks that were set beforehand."], "members": [{"member": "MgI2", "ωB97M-V": 133.7, "PBE0-D3(BJ)": 142.0, "r²SCAN-D4": 137.8, "ωB97M(2)": 137.9, "CCSD(T)": 130.8}, {"member": "CoI2", "note": "CoI2 has a degenerate ground state, whose spin–orbit lowering (about 6 kJ/mol to first order) is treated only roughly, and may be missed in part or wholly. Every method shares that error. CCSD(T) is unsure for CoI(NH2), whose T1 diagnostic is 0.045.", "ωB97M-V": 110.1, "PBE0-D3(BJ)": 112.8, "r²SCAN-D4": 110.9, "ωB97M(2)": 114.3, "CCSD(T)": 108.4}, {"member": "NiI2", "note": "The DFT code warned of NiI2 in CCSD(T) (reference not lowest), so that method's value is less sure. The DFT code warned of NiI(NH2) in CCSD(T) (large singles), so that method's value is less sure.", "ωB97M-V": 100.2, "PBE0-D3(BJ)": 106.5, "r²SCAN-D4": 111.9, "ωB97M(2)": 105.1, "CCSD(T)": 100.3}, {"member": "ZnI2", "ωB97M-V": 128.4, "PBE0-D3(BJ)": 133.8, "r²SCAN-D4": 127.7, "ωB97M(2)": 130.6, "CCSD(T)": 123.6}, {"member": "SeI2", "ωB97M-V": 62.7, "PBE0-D3(BJ)": 66.4, "r²SCAN-D4": 62.7, "ωB97M(2)": 64.3, "CCSD(T)": 66.0}, {"member": "TeI2", "ωB97M-V": 80.3, "PBE0-D3(BJ)": 87.2, "r²SCAN-D4": 82.2, "ωB97M(2)": 82.3, "CCSD(T)": 81.9}], "agreement": {"margin": 4.0, "all methods": {"on_each_member's_sign": {"agree": 6, "disagree": 0}, "on_each_pair's_order": {"agree": 14, "disagree": 0, "too_close_to_tell": 1}}, "PBE0-D3(BJ) against ωB97M-V": {"on_each_member's_sign": {"agree": 6, "disagree": 0}, "on_each_pair's_order": {"agree": 15, "disagree": 0}, "mean_difference": 5.55, "mean_absolute_difference_as_percent_of_the_mean_size": 5.4, "mean_absolute_difference_in_changes_between_members_as_percent_of_their_mean_size": 7.6}, "r²SCAN-D4 against ωB97M-V": {"on_each_member's_sign": {"agree": 6, "disagree": 0}, "on_each_pair's_order": {"agree": 14, "disagree": 0, "too_close_to_tell": 1}, "mean_difference": 2.97, "mean_absolute_difference_as_percent_of_the_mean_size": 3.1, "mean_absolute_difference_in_changes_between_members_as_percent_of_their_mean_size": 14.8}, "ωB97M(2) against ωB97M-V": {"on_each_member's_sign": {"agree": 6, "disagree": 0}, "on_each_pair's_order": {"agree": 15, "disagree": 0}, "mean_difference": 3.18, "mean_absolute_difference_as_percent_of_the_mean_size": 3.1, "mean_absolute_difference_in_changes_between_members_as_percent_of_their_mean_size": 4.9}, "CCSD(T) against ωB97M-V": {"on_each_member's_sign": {"agree": 6, "disagree": 0}, "on_each_pair's_order": {"agree": 15, "disagree": 0}, "mean_difference": -0.733, "mean_absolute_difference_as_percent_of_the_mean_size": 2.3, "mean_absolute_difference_in_changes_between_members_as_percent_of_their_mean_size": 11.0}}}, {"quantity": "the saddle point's enthalpy over the separate reactants at 298 K, in kJ/mol", "methods_and_checks": ["Single points, in Gaussian bases, on PBE0-D3(BJ) structures, with shared vibrational and spin–orbit terms. CCSD(T) is in a triple-zeta basis, with MP2's correction to quadruple zeta. A member may never have been made. The check that follows covers only the members that are marked as within it. A check on 9 measured activation energies (of β-hydride elimination from alkyls of B, Al and Ga, and of the decay of SiH4, Si2H6 and GeH4) missed its marks, as only 5 gave a saddle in PBE0. With ωB97M-V added for such saddles, 9 of the same cases give one, and ωB97M-V is off by a mean of 10 kJ/mol (6.3%), and most on Si2H6, whose saddle lies under its products. Its changes between like molecules are 83% off, and too few are clear for a verdict. Any complex of the two reactants isn't calculated here. Where a Lewis acid meets a base such as NH3 or H2O, the barrier from their complex can be higher by 100 kJ/mol or more."], "members": [{"member": "NiI2", "note": "In enthalpy the saddle lies below the separate products, so parting those takes more than this barrier. The DFT code warned of NiI2 in CCSD(T) (reference not lowest), so that method's value is less sure. Its own record has more doubts.", "ωB97M-V": 87.4, "PBE0-D3(BJ)": 84.6, "r²SCAN-D4": 84.4, "ωB97M(2)": 85.9, "CCSD(T)": 80.0}, {"member": "SeI2", "ωB97M-V": 67.6, "PBE0-D3(BJ)": 56.3, "r²SCAN-D4": 52.0, "ωB97M(2)": 66.1, "CCSD(T)": 68.0}, {"member": "TeI2", "note": "PBE0-D3(BJ) gave no saddle here that could be followed down to both sides, so for this barrier the structures and vibrations of the saddle and the reactants are ωB97M-V's. In enthalpy the saddle lies below the separate products, so parting those takes more than this barrier.", "ωB97M-V": 72.4, "PBE0-D3(BJ)": 62.7, "r²SCAN-D4": 57.0, "ωB97M(2)": 71.6, "CCSD(T)": 70.8}], "agreement": {"margin": 4.0, "all methods": {"on_each_member's_sign": {"agree": 3, "disagree": 0}, "on_each_pair's_order": {"agree": 2, "disagree": 0, "too_close_to_tell": 1}}, "PBE0-D3(BJ) against ωB97M-V": {"on_each_member's_sign": {"agree": 3, "disagree": 0}, "on_each_pair's_order": {"agree": 3, "disagree": 0}, "mean_difference": -7.93, "mean_absolute_difference_as_percent_of_the_mean_size": 10.5, "mean_absolute_difference_in_changes_between_members_as_percent_of_their_mean_size": 42.9}, "r²SCAN-D4 against ωB97M-V": {"on_each_member's_sign": {"agree": 3, "disagree": 0}, "on_each_pair's_order": {"agree": 3, "disagree": 0}, "mean_difference": -11.3, "mean_absolute_difference_as_percent_of_the_mean_size": 15.0, "mean_absolute_difference_in_changes_between_members_as_percent_of_their_mean_size": 63.6}, "ωB97M(2) against ωB97M-V": {"on_each_member's_sign": {"agree": 3, "disagree": 0}, "on_each_pair's_order": {"agree": 3, "disagree": 0}, "mean_difference": -1.27, "mean_absolute_difference_as_percent_of_the_mean_size": 1.7, "mean_absolute_difference_in_changes_between_members_as_percent_of_their_mean_size": 3.5}, "CCSD(T) against ωB97M-V": {"on_each_member's_sign": {"agree": 3, "disagree": 0}, "on_each_pair's_order": {"agree": 2, "disagree": 0, "too_close_to_tell": 1}, "mean_difference": -2.87, "mean_absolute_difference_as_percent_of_the_mean_size": 4.1, "mean_absolute_difference_in_changes_between_members_as_percent_of_their_mean_size": 39.4}}}]}